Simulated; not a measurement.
{"formula": "V4Mo2In3C3", "space_group": "C2/c", "property": "Bader charges", "method": {"name": "r²SCAN, with Bader's analysis of the density", "program": "our DFT code", "known_error": "In our tests on over 100 crystals, our DFT code's and VASP's mean charges of an element differed by 0.01 e in the median, and by about 0.3 e at most, in perchlorates, where our DFT code's match a calculation with all the electrons."}, "notes": ["A Bader charge is not an oxidation state: in a salt it's usually smaller, and in an alloy it also counts how the atoms share the space.", "Our own script averages the atoms' charges, and gives any maximum of the density on a bond between two like atoms of a non-metal or metalloid to those atoms.", "Electrons between the atoms, as in an electride, count as an atom's unless the density has a maximum there."], "values": {"mean_charges_e": {"V": 1.2, "Mo": 0.76, "In": -0.39, "C": -1.72}, "mean_basin_volumes_Å3": {"V": 10.0, "Mo": 14.7, "In": 21.2, "C": 10.6}}, "structure": {"cell": {"a": 9.139, "b": 5.28, "c": 13.982, "beta": 102.6}, "sites": [["V", "8f", 0.1092, 0.0868, 0.0774], ["V", "8f", 0.2259, 0.0813, 0.4226], ["Mo", "8f", 0.0548, 0.4184, 0.9197], ["In", "4e", 0, 0.9204, 0.25], ["In", "8f", 0.1691, 0.4144, 0.251], ["C", "4c", 0.25, 0.25, 0], ["C", "8f", 0.087, 0.2388, 0.5]], "relaxed_in": "r²SCAN", "starting_structure": "a calculated one from the Open Quantum Materials Database"}, "ground_state": {"method": "r²SCAN", "program": "our DFT code", "energy_above_hull_meV_per_atom": 90, "magnetic_order": "none"}, "run_times": {"this_property": ["Our DFT code, r²SCAN single point with Bader charges (24 atoms, 300 k-points): 46 s on 16 vCPUs (Intel Xeon)."]}}